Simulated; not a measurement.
{"formula": "KZr2Te6", "space_group": "Amm2", "property": "orbital make-up of the electronic states", "method": {"name": "r²SCAN+rVV10, with Löwdin's projections of the states", "program": "our DFT code", "known_error": "In our tests on 61 crystals, our DFT code and VASP agreed within 0.05 eV on a centre and 1 point on a share nine times in ten, but another choice of orbitals often changes a share by 10 to 60% of itself, and typically moves a centre by 0.1 eV, or by 0.3 for an early metal's d and 0.7 for a metal's p."}, "notes": ["Our DFT code projects the states on free atoms' orbitals, made orthogonal by Löwdin's method, and our own script averages over energy, so counts and shares are approximate.", "A shell's centre is the mean energy of the middle 80% of its filled states, over all its element's atoms, and its marks are the means around their 10% and 90% points. Its count includes its share of the bonds, so a formally empty shell has one too.", "Energies are from the Fermi level, and states are counted down to −17 eV. A shell may have gaps between its marks, so its centre is a mean and needn't be a level. Weight in a distant band can pull a mark far out, and the centre too.", "Densities of states are of both spins, and are converged to about 5%, except beside narrow peaks and in dips. Those at the Fermi level are averaged over about 0.1 eV, so beside a steep edge they take in its tail.", "The empty d shell of K isn't projected on, though those of Ca, Sr and Ba are. So the other atoms' figures take in part of that weight, and can read up to about a fifth higher than they would beside one of those three.", "The rest of the states lies in shells that aren't named, such as most elements' outer s, or in no orbital, as between the atoms. Most metals' empty p shells aren't projected on, so their neighbours' counts and shares take in part of that weight.", "These states are calculated without spin–orbit coupling, which would split Te 5p."], "values": {"filled_shells": {"K 3p": {"electrons_per_atom": 6.0, "centre_eV": -14.98, "lower_mark_eV": -15.1, "upper_mark_eV": -14.9}, "Zr 4d": {"electrons_per_atom": 2.9, "centre_eV": -2.8, "lower_mark_eV": null, "upper_mark_eV": -1.2}, "Te 5s": {"electrons_per_atom": 1.8, "centre_eV": -11.43, "lower_mark_eV": -12.9, "upper_mark_eV": -8.1}, "Te 5p": {"electrons_per_atom": 4.4, "centre_eV": -3.03, "lower_mark_eV": -5.3, "upper_mark_eV": -1.2}}, "states_at_the_fermi_level_per_eV_per_atom": 0.13, "mean_states_per_eV_per_atom_in_ranges_from_the_fermi_level": {"−1.5 to 0 eV": 0.37, "−0.3 to 0 eV": 0.13, "0 to 0.3 eV": 0.17, "0 to 1.5 eV": 0.38}, "shares_at_the_fermi_level_percent": {"Te 5p": 58, "Zr 4d": 31, "Te 5s": 4, "the rest": 7}, "states_at_the_fermi_level_per_eV_per_atom_of_its_element": {"Zr 4d": 0.19, "Te 5s": 0.008, "Te 5p": 0.12}}, "structure": {"cell": {"a": 5.968, "b": 4.029, "c": 23.435}, "sites": [["K", "2a", 0, 0, 0], ["Zr", "2a", 0, 0, 0.1806], ["Zr", "2b", 0.5, 0, 0.8228], ["Te", "2a", 0, 0, 0.7725], ["Te", "2b", 0.5, 0, 0.2309], ["Te", "4c", 0.2474, 0, 0.6093], ["Te", "4c", 0.2558, 0, 0.3939]], "relaxed_in": "r²SCAN+rVV10", "starting_structure": "a calculated one, made by putting other elements into a structure from the Materials Project or the Crystallography Open Database and relaxing it with the learned potential PET-OMat"}, "ground_state": {"method": "r²SCAN+rVV10", "program": "our DFT code", "energy_above_hull_meV_per_atom": 0, "magnetic_order": "none"}, "notes_on_the_results": {"notes": ["Part of Zr 4d lies far down, among the s bands, which pull its lower mark down to −7.8 eV, so that isn't given as a value.", "Within 1.5 eV of the Fermi level the density of states, per eV and atom and averaged over about 0.1 eV, is highest (1.14) at the upper end of that range. Within 1.5 eV of the Fermi level it is lowest (0.12) at −0.15 eV."]}, "run_times": {"this_property": ["Our DFT code, r²SCAN+rVV10 single point with density of states (9 atoms, 486 k-points, 3,179-point k-mesh for the density of states): 98 s on 16 vCPUs (AMD EPYC)."]}}